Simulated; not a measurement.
{"material": "amorphous SiO₂/largely crystalline HfO₂ with an oxide layer of 50% Ce and 50% Ge", "family": "dipole layers between amorphous silica and largely crystalline hafnia", "design": {"dopant": "Ge", "codopant": "Ce", "share": 50}, "added_cations_1e14_per_cm2": {"Ce": 3.63, "Ge": 3.63}, "method": "Learned potentials made this structure. NEP89 quenched the two films, and PET-MAD relaxed them, and then, with every mass set to 25 u, melted the middle of the stack at 5000 K, held it at 3200 K for 4.5 ps, cooled it to 1400 K in 9 ps and then to 100 K, and relaxed it. r²SCAN at 500 eV (PAW, Γ point, dipole correction) then relaxed it for up to 12 steps, towards 0.12 eV/Å. Atoms tagged 0 stayed where the potentials put them, and those tagged 2 moved as one body. The undoped stacks' and crystalline oxides' values were calculated beforehand in the DFT code, with the same PAW files. A threshold shift is the vacuum step of a blank, which is the same stack with a layer of HfO₂, less this stack's.", "check_against_measurements": "This method missed its check: for six elements, differences between mean shifts were 0.32 V off, where 0.25 was allowed and predicting no change gives 0.44. That supports a large change's direction, and not its size. The other quantities are unchecked. No measured shift was compared for Ce. No measured shift was compared for Ge.", "limits": "There is no silicon channel, gate metal or fixed charge, and the layer was put at the interface by hand. The potentials have no explicit long-range electrostatics. PET-MAD's energies favour large dipoles more than r²SCAN's do, so it probably exaggerates differences between layers. The slab's free faces can set its gap. The melt's height is fixed by an assumed volume for each oxide, which the added thickness mostly repeats.", "note": "This is one small glass. Its step scatters from glass to glass by 0.6 to 1.2 V, depending on the layer, so only the mean of many is a prediction. A state's shares are as the DFT code divides it among the atoms, and another division would give other shares.", "zero_of_the_shifts": "The blank only adds HfO₂ to HfO₂, which should shift nothing, yet its vacuum step lies 0.26 ± 0.05 V from that of the stack with no layer, for an unknown cause. So the zero of these shifts is unsure by about that much, and those from the blank were mostly more negative than the measured ones.", "threshold_shift_of_all_cells_V": {"mean": -0.392, "standard_error": 0.061, "cells": 122, "mean_from_the_stack_with_no_layer": -0.126}, "r2SCAN": {"vacuum_step_hafnia_less_silica_eV": -1.751, "slab_gap_eV": 1.772, "highest_filled_state_shares": {"O": 0.9, "Si": 0.01, "Hf": 0.01, "Ge": 0.0, "Ce": 0.07}, "lowest_empty_state_shares": {"O": 0.04, "Si": 0.0, "Hf": 0.0, "Ge": 0.0, "Ce": 0.96}, "threshold_shift_V": 0.725, "largest_force_left_eV_per_angstrom": 0.038, "dopants": {"Ce": {"effective_coordination_number": 4.49, "oxygen_bond_angstrom": 2.199, "share_of_its_oxygens_on_Si": 0.24, "share_of_its_oxygens_on_Hf": 0.47}, "Ge": {"effective_coordination_number": 3.98, "oxygen_bond_angstrom": 1.763, "share_of_its_oxygens_on_Si": 0.14, "share_of_its_oxygens_on_Hf": 0.43}}, "Si_O_Si_bridges": 45, "oxygens_on_one_Si": 6, "O_O_bonds": 0}, "structure_from_the_learned_potentials": {"cell_angstrom": [10.5, 10.5, 29.0], "elements": "O Si O Si O O O O O O Si O Si O O O O Si O Si O O O Si O O Si O O O O Si Si Si O O Si O Si O O O O O O O Si Si Si O Si O Si Si O Si O O O O Si O Si Si O O O O O O Si O O Hf O O O O O O O Hf O O Hf O O Hf Hf Hf Hf O O O O O Hf O O O O O Hf O Hf Hf Hf O Hf O Hf Hf O O O Hf O Hf Hf O O O O Hf O O O O O O Hf O O Hf O O Hf O O Hf Hf O O O Ge Ge Ge O O O O O O Ce O Ce O O O O Ge O O Ce O O Ce O", "tags": "100011000101101101011011100110011111000111001110001001111000010000000100112112122211122211122211212112212121122112112112212212222112221121122211111111111111111111111111", "positions_angstrom": [[1.161, 2.949, 10.148], [8.499, 0.38, 6.285], [6.005, 5.307, 7.877], [9.253, 5.872, 6.82], [6.659, 2.14, 11.889], [6.954, 3.744, 9.776], [2.183, 1.842, 8.065], [8.112, 10.235, 7.728], [0.698, 2.908, 6.145], [6.09, 9.118, 9.327], [9.8, 2.844, 6.992], [9.769, 6.02, 10.552], [0.983, 1.698, 9.158], [5.594, 0.103, 7.258], [2.978, 3.605, 11.895], [8.993, 1.211, 11.75], [1.512, 9.627, 7.734], [6.696, 8.6, 10.764], [10.091, 1.973, 8.329], [9.364, 7.3, 9.649], [4.358, 4.07, 9.616], [7.318, 10.379, 5.273], [7.067, 0.959, 9.625], [4.096, 4.531, 11.161], [6.991, 9.915, 11.698], [7.854, 5.862, 5.987], [1.434, 7.113, 5.97], [1.174, 9.095, 12.04], [2.564, 8.598, 9.727], [1.994, 0.681, 5.705], [9.397, 4.352, 7.358], [1.207, 9.268, 10.43], [9.883, 1.604, 13.096], [1.409, 3.215, 11.711], [9.476, 6.02, 13.384], [5.875, 7.486, 11.583], [5.011, 2.874, 6.07], [5.503, 6.865, 5.769], [4.252, 7.87, 5.777], [8.06, 7.884, 10.348], [1.069, 10.105, 16.574], [1.041, 0.341, 10.033], [9.069, 6.907, 8.083], [4.816, 9.271, 5.061], [10.488, 8.44, 9.764], [3.684, 6.094, 11.225], [6.883, 3.672, 11.407], [2.5, 8.381, 8.126], [2.096, 2.129, 6.461], [8.59, 2.023, 6.262], [4.453, 7.095, 12.278], [5.71, 4.23, 5.489], [5.738, 3.947, 8.753], [9.598, 5.253, 11.963], [8.27, 4.302, 11.904], [7.464, 0.897, 11.224], [0.493, 4.454, 12.169], [1.685, 7.072, 7.59], [0.053, 6.23, 5.852], [9.991, 10.393, 5.979], [1.025, 9.971, 6.204], [5.543, 4.42, 11.916], [6.66, 10.376, 8.44], [6.28, 5.552, 6.276], [3.852, 8.416, 7.244], [5.303, 1.534, 5.188], [3.381, 3.003, 6.036], [5.571, 2.79, 7.614], [1.128, 8.597, 5.376], [0.906, 1.943, 12.575], [5.718, 0.02, 5.635], [2.946, 6.941, 5.285], [2.959, 5.417, 18.133], [8.198, 9.369, 18.642], [6.364, 9.234, 22.119], [9.87, 0.359, 14.14], [1.005, 4.901, 16.234], [6.361, 3.987, 22.12], [2.793, 8.179, 18.221], [8.114, 3.661, 23.931], [8.113, 8.912, 23.932], [4.611, 5.101, 22.414], [9.889, 8.183, 18.267], [2.864, 0.224, 18.35], [9.893, 1.593, 19.831], [9.862, 9.235, 22.115], [1.12, 1.218, 23.878], [8.112, 10.35, 22.405], [1.131, 4.178, 18.27], [2.803, 1.615, 19.843], [8.187, 4.093, 18.471], [9.865, 1.26, 21.924], [4.614, 1.218, 23.878], [2.86, 3.988, 22.121], [6.062, 2.464, 18.034], [8.177, 0.145, 20.306], [4.614, 10.349, 22.406], [4.6, 2.665, 20.029], [1.11, 3.659, 23.939], [2.825, 2.874, 18.135], [4.741, 7.825, 19.848], [6.363, 6.511, 21.929], [2.862, 7.765, 23.51], [8.052, 2.628, 19.848], [2.862, 2.512, 23.506], [4.552, 4.054, 18.501], [9.863, 2.514, 23.506], [1.126, 7.871, 20.071], [1.088, 9.355, 18.558], [1.108, 8.912, 23.933], [1.112, 5.099, 22.413], [9.882, 6.762, 19.785], [7.934, 10.306, 16.691], [2.865, 1.265, 21.918], [6.789, 7.854, 17.91], [2.865, 6.736, 19.738], [4.608, 3.659, 23.934], [6.429, 6.634, 19.768], [4.474, 9.405, 18.602], [9.866, 3.984, 22.119], [8.105, 1.222, 23.876], [1.086, 2.725, 19.974], [1.119, 6.471, 23.882], [1.111, 10.351, 22.405], [8.138, 5.331, 20.256], [2.867, 6.515, 21.926], [2.861, 9.239, 22.124], [9.862, 6.51, 21.928], [8.114, 6.47, 23.884], [6.578, 8.633, 15.096], [6.309, 1.41, 19.843], [6.361, 1.261, 21.92], [4.614, 8.908, 23.932], [6.363, 7.762, 23.51], [4.748, 9.956, 16.623], [6.329, 10.297, 18.678], [9.863, 7.767, 23.508], [4.576, 5.344, 20.22], [9.846, 0.21, 18.381], [6.36, 2.513, 23.504], [8.114, 5.1, 22.411], [4.613, 6.468, 23.888], [4.498, 0.134, 20.293], [6.387, 5.116, 18.369], [6.356, 10.176, 15.91], [2.328, 8.92, 13.37], [6.605, 7.24, 16.224], [7.891, 6.145, 15.867], [2.677, 10.41, 14.2], [4.79, 3.808, 16.251], [1.11, 0.145, 20.241], [8.086, 7.865, 20.074], [9.759, 5.361, 18.264], [9.86, 1.1, 16.127], [7.873, 3.399, 16.417], [2.78, 0.852, 16.041], [3.76, 8.537, 12.449], [1.158, 5.362, 20.066], [2.1, 7.622, 14.55], [1.181, 2.117, 15.856], [6.215, 2.795, 16.269], [4.41, 6.292, 13.701], [9.429, 2.842, 14.107], [9.557, 4.881, 15.169], [9.944, 2.84, 18.05], [6.081, 1.334, 15.267], [3.222, 6.047, 15.456], [4.925, 6.742, 16.387]]}, "structure_after_r2SCAN": {"cell_angstrom": [10.5, 10.5, 29.0], "elements": "O Si O Si O O O O O O Si O Si O O O O Si O Si O O O Si O O Si O O O O Si Si Si O O Si O Si O O O O O O O Si Si Si O Si O Si Si O Si O O O O Si O Si Si O O O O O O Si O O Hf O O O O O O O Hf O O Hf O O Hf Hf Hf Hf O O O O O Hf O O O O O Hf O Hf Hf Hf O Hf O Hf Hf O O O Hf O Hf Hf O O O O Hf O O O O O O Hf O O Hf O O Hf O O Hf Hf O O O Ge Ge Ge O O O O O O Ce O Ce O O O O Ge O O Ce O O Ce O", "tags": "100011000101101101011011100110011111000111001110001001111000010000000100112112122211122211122211212112212121122112112112212212222112221121122211111111111111111111111111", "positions_angstrom": [[1.174, 3.031, 10.116], [8.499, 0.38, 6.285], [6.005, 5.307, 7.877], [9.253, 5.872, 6.82], [6.731, 2.194, 11.87], [6.975, 3.775, 9.758], [2.183, 1.842, 8.065], [8.112, 10.235, 7.728], [0.698, 2.908, 6.145], [6.142, 9.113, 9.335], [9.8, 2.844, 6.992], [9.921, 6.084, 10.469], [0.987, 1.751, 9.153], [5.594, 0.103, 7.258], [3.002, 3.669, 11.907], [9.052, 1.336, 11.516], [1.512, 9.627, 7.734], [6.741, 8.622, 10.778], [10.091, 1.973, 8.329], [9.36, 7.34, 9.617], [4.375, 4.044, 9.634], [7.318, 10.379, 5.273], [7.002, 1.018, 9.574], [4.136, 4.569, 11.153], [7.115, 9.968, 11.641], [7.854, 5.862, 5.987], [1.434, 7.113, 5.97], [1.006, 9.095, 11.949], [2.496, 8.592, 9.729], [1.994, 0.681, 5.705], [9.397, 4.352, 7.358], [1.132, 9.317, 10.352], [9.854, 1.683, 12.917], [1.433, 3.3, 11.674], [9.481, 6.19, 13.249], [5.834, 7.609, 11.627], [5.011, 2.874, 6.07], [5.503, 6.865, 5.769], [4.252, 7.87, 5.777], [8.037, 7.765, 10.403], [0.83, 10.281, 16.281], [1.069, 0.407, 10.034], [9.069, 6.907, 8.083], [4.816, 9.271, 5.061], [10.37, 8.583, 9.662], [3.717, 6.131, 11.126], [6.928, 3.732, 11.382], [2.5, 8.381, 8.126], [2.096, 2.129, 6.461], [8.59, 2.023, 6.262], [4.382, 7.181, 12.2], [5.71, 4.23, 5.489], [5.738, 3.947, 8.753], [9.653, 5.354, 11.873], [8.307, 4.422, 11.842], [7.499, 0.964, 11.13], [0.528, 4.542, 12.163], [1.685, 7.072, 7.59], [0.053, 6.23, 5.852], [9.991, 10.393, 5.979], [1.025, 9.971, 6.204], [5.583, 4.467, 11.914], [6.66, 10.376, 8.44], [6.28, 5.552, 6.276], [3.852, 8.416, 7.244], [5.303, 1.534, 5.188], [3.381, 3.003, 6.036], [5.571, 2.79, 7.614], [1.128, 8.597, 5.376], [0.91, 2.032, 12.526], [5.718, 0.02, 5.635], [2.946, 6.941, 5.285], [2.69, 5.555, 17.815], [7.932, 9.508, 18.304], [6.092, 9.37, 21.782], [9.777, 0.399, 13.9], [0.762, 5.045, 15.959], [6.089, 4.123, 21.783], [2.523, 8.326, 17.904], [7.842, 3.797, 23.594], [7.842, 9.048, 23.595], [4.34, 5.237, 22.077], [9.627, 8.325, 17.927], [2.627, 0.371, 18.024], [9.612, 1.72, 19.51], [9.59, 9.371, 21.778], [0.848, 1.355, 23.542], [7.84, 10.486, 22.068], [0.86, 4.278, 17.982], [2.551, 1.74, 19.522], [7.906, 4.222, 18.185], [9.594, 1.396, 21.587], [4.342, 1.355, 23.541], [2.588, 4.124, 21.784], [5.826, 2.62, 17.715], [7.913, 0.28, 19.971], [4.342, 10.485, 22.069], [4.352, 2.799, 19.718], [0.839, 3.795, 23.602], [2.581, 3.028, 17.848], [4.481, 7.958, 19.503], [6.091, 6.647, 21.592], [2.59, 7.901, 23.173], [7.774, 2.762, 19.554], [2.59, 2.648, 23.169], [4.292, 4.198, 18.217], [9.591, 2.65, 23.17], [0.851, 7.997, 19.736], [0.822, 9.5, 18.219], [0.836, 9.048, 23.596], [0.841, 5.235, 22.076], [9.611, 6.899, 19.433], [7.657, 10.465, 16.356], [2.593, 1.401, 21.581], [6.559, 8.003, 17.565], [2.596, 6.886, 19.407], [4.336, 3.795, 23.597], [6.168, 6.789, 19.431], [4.209, 9.541, 18.266], [9.594, 4.12, 21.783], [7.834, 1.358, 23.539], [0.817, 2.844, 19.639], [0.847, 6.607, 23.545], [0.839, 10.487, 22.068], [7.885, 5.469, 19.916], [2.595, 6.651, 21.589], [2.589, 9.375, 21.787], [9.59, 6.647, 21.592], [7.842, 6.607, 23.547], [6.275, 8.794, 14.754], [6.047, 1.538, 19.518], [6.089, 1.397, 21.583], [4.342, 9.044, 23.595], [6.092, 7.899, 23.174], [4.498, 10.131, 16.307], [6.063, 10.432, 18.359], [9.591, 7.903, 23.171], [4.297, 5.483, 19.894], [9.564, 0.35, 18.053], [6.089, 2.65, 23.167], [7.843, 5.237, 22.074], [4.341, 6.604, 23.551], [4.228, 0.262, 19.963], [6.121, 5.262, 18.052], [6.087, 10.346, 15.568], [2.181, 8.966, 13.237], [6.294, 7.405, 15.885], [7.565, 6.31, 15.477], [2.54, 10.482, 13.993], [4.495, 3.943, 15.954], [0.843, 0.279, 19.902], [7.821, 8.006, 19.738], [9.463, 5.509, 17.882], [9.618, 1.223, 15.839], [7.594, 3.597, 16.086], [2.56, 1.064, 15.756], [3.624, 8.587, 12.338], [0.869, 5.486, 19.727], [1.888, 7.68, 14.398], [0.964, 2.32, 15.686], [5.953, 2.968, 15.954], [4.291, 6.366, 13.605], [9.306, 2.866, 13.939], [9.296, 5.052, 15.002], [9.641, 2.994, 17.748], [5.818, 1.515, 14.946], [2.971, 6.084, 15.274], [4.641, 6.923, 16.208]]}, "run_times": ["melt and quench of 2 cells with the learned potential PET-MAD, 64 runs (168 atoms): 2,917 to 5,629 s each on 4 vCPUs (AMD EPYC, Intel Xeon).", "r²SCAN relaxation, 128 runs (168 atoms): 474 to 12,619 s each on 16 vCPUs (AMD EPYC, Intel Xeon).", "HSE06 single point, 4 runs (168 atoms): 518 to 1,249 s each on 16 vCPUs (AMD EPYC, Intel Xeon)."]}